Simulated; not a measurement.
{"formula": "Sc3Co7Al2", "space_group": "R-3m", "property": "relaxed structure and formation energy", "method": {"name": "r²SCAN", "program": "dft", "known_error": "On magnetic metals in our tests, it missed measured formation enthalpies by 0.08 eV per atom and volumes by 2% on average. Its competing phases and elements may have used any of our builds. Put on one zero, their energies agreed within 0.13 meV per atom in nine of ten, but about one magnetic run in fifty ended in another state."}, "notes": ["The hull is built from a list of measured and predicted phases of these elements, in the same method. Most of those were relaxed by a learned potential and then loosely by DFT, which in a few left the potential's cell as it was.", "In our tests the cohesive energies of 22 transition metals missed by 0.4 eV per atom on average, and a compound carries its elements' errors in proportion.", "The states at the Fermi level are averaged over about 0.1 eV.", "A label such as Sc1 counts that element's sites, in the structure's order.", "The formation energy is relative to hcp Sc (ferromagnetic in r²SCAN, unlike the real metal; the moments lower that metal by about 40 meV per Sc atom), ferromagnetic fcc Co (lower in r²SCAN than its usual form) and fcc Al.", "Our list of phases has no other structure of this formula, so none was compared.", "r²SCAN puts the magnetic metals Cr, Fe and Co too low in energy beside many of their compounds, so one that has been made can seem unstable, most of all where that element is among its competing phases. In our tests, the formation energies of CoSb, Co₂P, Zr₂Co, HfCo₂, FeGe, FeSi and Cr₃Si lay about 0.1 to 0.2 eV per atom above measured ones, but those of Pt's alloys with Cr or Fe (CrPt₃, FePt, FePt₃ and Fe₃Pt) lay about as far below.", "r²SCAN can give a metal moments that are too large, or that the real one lacks, and can choose the wrong order."], "values": {"formation_energy_eV_per_atom": -0.316, "energy_above_hull_meV_per_atom": 51, "cohesive_energy_eV_per_atom": 4.68, "band_gap_eV": 0.0, "states_at_fermi_level_per_eV_per_atom": 0.71, "unenhanced_sommerfeld_coefficient_mJ_per_K2_per_mol_of_atoms": 1.67, "density_g_per_cm3": 6.03, "volume_Å3_per_atom": 13.79, "magnetic_order": "antiferromagnetic", "kind_of_order_is_decided_in_this_method": true, "net_moment_μB_per_formula_unit": 0.0, "dimensions_of_bonding": 3, "is_polar": false, "nearest_neighbours_Å": {"Co–Co": 2.37, "Co–Al": 2.43, "Sc–Co": 2.8, "Sc–Al": 2.88}, "neighbours": {"Sc1": "6 Al at 2.88 Å, 12 Co at 3.18 Å and 2 Sc at 3.24 Å", "Sc2": "12 Co (6 at 2.80, 3 at 2.86 and 3 at 2.94 Å) and 4 Sc (3 at 3.12 and 1 at 3.24 Å)", "Co1": "6 Co at 2.37 Å and 6 Sc at 2.94 Å [icosahedron]", "Co2": "5 Co (1 at 2.37, 2 at 2.48 and 2 at 2.51 Å), 2 Al at 2.43 and 2.45 Å and 5 Sc (2 at 2.80, 1 at 2.86 and 2 at 3.18 Å) [icosahedron]", "Al": "6 Co (3 at 2.43 and 3 at 2.45 Å), 3 Sc at 2.88 Å and 3 Al at 2.88 Å"}, "lowest_mixture_of_other_formulas": [{"formula": "ScCo2", "space_group": "Fd-3m", "share_of_atoms": 0.5, "formation_energy_eV_per_atom": -0.275, "structure_is_from": "the Materials Project"}, {"formula": "CoAl", "space_group": "Pm-3m", "share_of_atoms": 0.25, "formation_energy_eV_per_atom": -0.537, "structure_is_from": "the Materials Project"}, {"formula": "Sc2Co3Al", "space_group": "P6_3/mmc", "share_of_atoms": 0.25, "formation_energy_eV_per_atom": -0.382, "structure_is_from": "Alexandria"}], "energy_above_that_mixture_meV_per_atom": 51}, "structure": {"cell": {"a": 4.985, "c": 23.066}, "sites": [["Sc", "3a", 0, 0, 0], ["Sc", "6c", 0, 0, 0.1406], ["Co", "3b", 0, 0, 0.5], ["Co", "18h", 0.1655, 0.8345, 0.248], ["Al", "6c", 0, 0, 0.3331]], "relaxed_in": "r²SCAN", "before_relaxation": {"source": "a guess, made by putting other elements into a known structure and scaling its cell", "space_group": "R-3m", "cell": {"a": 5.14, "c": 21.537}, "sites": [["Sc", "3a", 0, 0, 0], ["Sc", "6c", 0, 0, 0.1431], ["Co", "3b", 0, 0, 0.5], ["Co", "18h", 0.1664, 0.8336, 0.2624], ["Al", "6c", 0, 0, 0.3336]]}}, "notes_on_the_results": {"notes": ["DFT reaches this structure both by itself and after a learned potential has taken the relaxation's first steps. No distortion of lower symmetry was looked for, except any that an order of spins or orbitals brings, so the crystal may be unstable against one."]}, "run_times": {"relaxation_and_ground_state": ["The learned potential PET-OMat, first guess at the structure, which DFT may not use (12 atoms): 10 s on 4 vCPUs (AMD EPYC).", "r²SCAN single point, 3 runs (12 atoms, spin-polarised): from 21 s (64 k-points) to 33 s (108 k-points) on 4 vCPUs (AMD EPYC), summing to 83 s.", "r²SCAN relaxation, 8 runs (spin-polarised): from 9 s (12 atoms, 108 k-points, 2 steps) to 40 s (12 atoms, 784 k-points, 6 steps) on 16 vCPUs (AMD EPYC), summing to 3.4 min.", "r²SCAN single point, 5 runs (12 atoms, light settings): from 12 s (196 k-points) to 29 s (196 k-points, spin-polarised) on 4 vCPUs (AMD EPYC), summing to 1.8 min.", "r²SCAN single point, 21 runs (spin-polarised): from 13 s (12 atoms, 196 k-points, light settings) to 2.5 min (24 atoms, 128 k-points, light settings) on 16 vCPUs (AMD EPYC), summing to 12 min.", "r²SCAN single point with band energies (24 atoms, 392 k-points, bands at 88 k-points, spin-polarised): 64 s on 16 vCPUs (AMD EPYC).", "Together these used 4.5 vCPU-hours."]}}